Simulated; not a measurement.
{"formula": "Sr3CaMnTi3O12", "space_group": "Pma2", "property": "relaxed structure and formation energy", "method": {"name": "r²SCAN+U (U = 1.7 eV on Mn and 1.4 eV on Ti)", "program": "dft", "known_error": "On oxides and halides with a U in our tests, it missed measured formation enthalpies by 0.03 eV per atom and volumes by 1% on average. Its competing phases and elements may have used any of our builds. Put on one zero, their energies agreed within 0.13 meV per atom in nine of ten, but about one magnetic run in fifty ended in another state."}, "notes": ["The hull is built from a list of measured and predicted phases of these elements, in the same method. Most of those were relaxed by a learned potential and then loosely by DFT, which in a few left the potential's cell as it was.", "The energies of the metals with a U, and of O₂, F₂ and Cl₂, each have a shift that is fitted to measured formation enthalpies.", "A label such as Sr1 counts that element's sites, in the structure's order.", "The formation energy is relative to fcc Sr (ferromagnetic in r²SCAN, unlike the real metal; the moments lower that metal by about 8 meV per Sr atom), fcc Ca, Mn's fitted energy, Ti's fitted energy and O₂'s fitted energy.", "In our tests on oxides, the gap in r²SCAN with a U missed measured ones by 0.5 eV on average, and was about as often too wide as too narrow.", "r²SCAN+U can choose the wrong magnetic order, or give one to a crystal that really has none."], "structure": {"cell": {"a": 7.704, "b": 7.701, "c": 7.779}, "sites": [["Sr", "2c", 0.25, 0.2474, 0], ["Sr", "2c", 0.25, 0.2468, 0.492], ["Sr", "2c", 0.25, 0.7526, 0.4932], ["Ca", "2c", 0.25, 0.7546, 0.0024], ["Mn", "2a", 0, 0, 0.2454], ["Ti", "2a", 0, 0, 0.7498], ["Ti", "2b", 0, 0.5, 0.2451], ["Ti", "2b", 0, 0.5, 0.7489], ["O", "2a", 0, 0, 0.4916], ["O", "2a", 0, 0, 1.0009], ["O", "2b", 0, 0.5, 0.4952], ["O", "2b", 0, 0.5, 0.9968], ["O", "2c", 0.25, 0.5252, 0.24], ["O", "2c", 0.25, 0.4629, 0.7443], ["O", "2c", 0.25, 0.9695, 0.2389], ["O", "2c", 0.25, 1.0354, 0.7453], ["O", "4d", 0.0389, 0.751, 0.7541], ["O", "4d", -0.023, 0.7549, 0.2457]], "relaxed_in": "r²SCAN+U (U = 1.7 eV on Mn and 1.4 eV on Ti)", "before_relaxation": {"source": "a calculated one from the Materials Project", "space_group": "Pma2", "cell": {"a": 7.89, "b": 7.794, "c": 7.799}, "sites": [["Sr", "2c", 0.25, 0.2465, 0], ["Sr", "2c", 0.25, 0.2468, 0.4932], ["Sr", "2c", 0.25, 0.7532, 0.4931], ["Ca", "2c", 0.25, 0.7535, 0.0001], ["Mn", "2a", 0, 0, 0.2457], ["Ti", "2a", 0, 0, 0.7487], ["Ti", "2b", 0, 0.5, 0.2451], ["Ti", "2b", 0, 0.5, 0.748], ["O", "2a", 0, 0, 0.4944], ["O", "2a", 0, 0, 0.9989], ["O", "2b", 0, 0.5, 0.4959], ["O", "2b", 0, 0.5, 0.9971], ["O", "2c", 0.25, 0.5016, 0.2439], ["O", "2c", 0.25, 0.5017, 0.7492], ["O", "2c", 0.25, 0.9971, 0.2432], ["O", "2c", 0.25, 0.9983, 0.7491], ["O", "4d", 0.0016, 0.7505, 0.7491], ["O", "4d", 0.002, 0.7522, 0.2438]]}}, "values": {"formation_energy_eV_per_atom": -3.216, "energy_above_hull_meV_per_atom": 18, "band_gap_eV": 1.4, "density_g_per_cm3": 4.99, "volume_Å3_per_atom": 11.54, "magnetic_order": "antiferromagnetic", "kind_of_order_is_decided_in_this_method": true, "net_moment_μB_per_formula_unit": 0.0, "dimensions_of_bonding": 3, "is_polar": true, "nearest_neighbours_Å": {"Mn–O": 1.9, "Ti–O": 1.93, "Ca–O": 2.47, "Sr–O": 2.56}, "neighbours": {"Sr1, Sr2 and Sr3": "12 O at 2.56 to 3.02 Å [SrO₁₂ cuboctahedron]", "Ca": "12 O at 2.47 to 3.01 Å [CaO₁₂ cuboctahedron]", "Mn": "6 O (3 at 1.90, 1 at 1.91 and 2 at 1.94 Å) [MnO₆ octahedron]", "Ti1, Ti2 and Ti3": "6 O at 1.93 to 2.01 Å [TiO₆ octahedron]", "O1": "1 Mn at 1.91 Å, 1 Ti at 2.01 Å (Mn–O–Ti 180°) and 4 Sr at 2.71 Å", "O2": "1 Mn at 1.90 Å, 1 Ti at 1.95 Å (Mn–O–Ti 180°), 2 Ca at 2.70 Å and 2 Sr at 2.71 Å", "O3": "2 Ti at 1.95 and 1.97 Å (180° apart) and 4 Sr at 2.74 Å", "O4": "2 Ti at 1.93 Å (180° apart), 2 Sr at 2.74 Å and 2 Ca at 2.75 Å", "O5": "2 Ti at 1.94 Å (168° apart), 1 Ca at 2.56 Å and 3 Sr (1 at 2.64, 1 at 2.84 and 1 at 2.90 Å)", "O6 and O8": "2 Ti at 1.95 Å (163 to 164° apart), 3 Sr (2 at 2.56 to 2.59 and 1 at 2.93 to 2.97 Å) and 1 Ca at 2.95 to 3.01 Å", "O7": "2 Mn at 1.94 Å (166° apart), 1 Ca at 2.47 Å and 3 Sr (1 at 2.59, 1 at 2.83 and 1 at 2.90 Å)", "O9": "2 Ti at 1.94 and 1.96 Å (162° apart), 1 Ca at 2.53 Å and 3 Sr (1 at 2.60, 1 at 2.93 and 1 at 3.02 Å)", "O10": "1 Mn at 1.90 Å, 1 Ti at 1.97 Å (Mn–O–Ti 169°), 3 Sr (2 at 2.59 and 1 at 2.85 Å) and 1 Ca at 2.83 Å"}, "shortest_distances_of_other_pairs_Å": {"Ca–Mn": 3.29, "Sr–Mn": 3.31, "Ca–Ti": 3.33, "Sr–Ti": 3.34, "Sr–Ca": 3.8, "Sr–Sr": 3.81, "Mn–Ti": 3.85, "Ti–Ti": 3.85, "Mn–Mn": 3.85}, "lowest_mixture_of_other_formulas": [{"formula": "Sr3MnTi2O9", "space_group": "P-3m1", "share_of_atoms": 0.75, "formation_energy_eV_per_atom": -3.16, "structure_is_from": "Alexandria"}, {"formula": "CaTiO3", "space_group": "Pnma", "share_of_atoms": 0.25, "formation_energy_eV_per_atom": -3.455, "structure_is_from": "the Materials Project"}], "energy_above_that_mixture_meV_per_atom": 18}, "notes_on_the_results": {"notes": ["DFT reaches this structure both by itself and after a learned potential has taken the relaxation's first steps. No distortion of lower symmetry was looked for, except any that an order of spins or orbitals brings, so the crystal may be unstable against one.", "Through its 12 O, Sr1 shares faces with 2 Sr, 4 Ca, 2 Mn and 6 Ti, and corners with 12 Sr. Through its 12 O, Sr2 shares faces with 6 Sr, 2 Mn and 6 Ti, and corners with 4 Sr and 8 Ca. Through its 12 O, Sr3 shares faces with 4 Sr, 2 Ca, 2 Mn and 6 Ti, and corners with 12 Sr. Through its 12 O, Ca shares faces with 6 Sr, 2 Mn and 6 Ti, and corners with 8 Sr and 4 Ca. Through its 6 O, Mn shares faces with 6 Sr and 2 Ca, and corners with 2 Mn (Mn–O–Mn 166°) and 4 Ti. Through their 6 O, Ti1 and Ti2 each share faces with 6 Sr and 2 Ca, and corners with 2 Mn and 4 Ti (Ti–O–Ti 162 to 180°). Through its 6 O, Ti3 shares faces with 6 Sr and 2 Ca, and corners with 6 Ti (Ti–O–Ti 162 to 180°).", "No other structure of this formula was found to lie lower.", "Occupations of the d shells' natural orbitals, out of 1 for each spin, with U = 1.7 eV on Mn and 1.4 eV on Ti: Mn, majority 0.99 × 3, 0.47 × 2 and minority 0.32, 0.30, 0.15 × 3; Ti1, 0.30, 0.28, 0.18 × 3 in both spins; Ti2, 0.30, 0.28, 0.19, 0.18 × 2 in both spins; Ti3, 0.29 × 2, 0.18 × 3 in both spins.", "Whether the band gap is direct is left open, since the calculated cell, of 80 atoms, is nearly 16 copies of a smaller one, whose bands it folds together."]}, "run_times": {"relaxation_and_ground_state": ["The learned potential PET-OMat, first guess at the structure, which DFT may not use (40 atoms): 14 s on 4 vCPUs (AMD EPYC).", "r²SCAN+U single point, 27 runs: from 23 s (40 atoms, 3×3×3 k-mesh, spin-polarised) to 1.9 min (80 atoms, 48 k-points, spin-polarised) on 16 vCPUs (AMD EPYC), summing to 25 min.", "r²SCAN+U relaxation, 3 runs (spin-polarised): from 63 s (40 atoms, 36 k-points, 7 steps) to 2.2 min (80 atoms, 3×3×3 k-mesh, 6 steps) on 16 vCPUs (AMD EPYC), summing to 4.5 min.", "r²SCAN+U search for the lowest filling of the orbitals (40 atoms, 8 k-points, spin-polarised, light settings): 4.2 min on 4 vCPUs (AMD EPYC).", "r²SCAN+U single point with band energies, 2 runs (80 atoms, 48 k-points, spin-polarised): 3.6 min (bands at 23 k-points) and 4.2 min (bands at 38 k-points) on 16 vCPUs (AMD EPYC).", "Together these used 10 vCPU-hours."]}}